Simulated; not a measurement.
{"formula": "LuNiAl", "space_group": "P-62m", "property": "orbital make-up of the electronic states", "method": {"name": "r²SCAN, with Löwdin's projections of the states", "program": "our DFT code", "known_error": "In our tests on 61 crystals, our DFT code and VASP agreed within 0.05 eV on a centre and 1 point on a share nine times in ten, but another choice of orbitals often changes a share by 10 to 60% of itself, and typically moves a centre by 0.1 eV, or by 0.3 for an early metal's d and 0.7 for a metal's p."}, "notes": ["Our DFT code projects the states on free atoms' orbitals, made orthogonal by Löwdin's method, and our own script averages over energy, so counts and shares are approximate.", "A shell's centre is the mean energy of the middle 80% of its filled states, over all its element's atoms, and its marks are the means around their 10% and 90% points. Its count includes its share of the bonds, so a formally empty shell has one too.", "Energies are from the Fermi level, and states are counted down to −12 eV, or −17 for Lu 5d and Al 3p. A shell may have gaps between its marks, so its centre is a mean and needn't be a level. Weight in a distant band can pull a mark far out, and the centre too.", "Densities of states are of both spins, and are converged to about 5%, except beside narrow peaks and in dips. Those at the Fermi level are averaged over about 0.1 eV, so beside a steep edge they take in its tail.", "The rest of the states lies in shells that aren't named, such as most elements' outer s, or in no orbital, as between the atoms. Most metals' empty p shells aren't projected on, so their neighbours' counts and shares take in part of that weight.", "The d shell of Lu is wide enough to take in part of the neighbours' states, so its weight in the filled states and at the Fermi level can be too high.", "r²SCAN puts Lu's filled 4f levels too high, so their centre is too shallow.", "These states are calculated without spin–orbit coupling, which would split Lu 4f.", "The remaining notes are on the crystal's structure and ground state.", "A real form can lie above another if it is made at high pressure or temperature. DFT can also misrank two forms, as r²SCAN puts rutile above anatase, and hcp Co above bcc."], "caution": "The crystal's structure or ground state is in some doubt; see the notes after the results.", "values": {"filled_shells": {"Lu 5d": {"electrons_per_atom": 2.3, "centre_eV": -2.44, "lower_mark_eV": -5.4, "upper_mark_eV": -0.3}, "Lu 4f": {"electrons_per_atom": 14.0, "centre_eV": -4.48, "lower_mark_eV": -4.5, "upper_mark_eV": -4.4}, "Ni 3d": {"electrons_per_atom": 8.9, "centre_eV": -2.02, "lower_mark_eV": -3.0, "upper_mark_eV": -1.2}, "Al 3p": {"electrons_per_atom": 2.3, "centre_eV": -2.92, "lower_mark_eV": -6.2, "upper_mark_eV": -0.4}}, "states_at_the_fermi_level_per_eV_per_atom": 0.66, "mean_states_per_eV_per_atom_in_ranges_from_the_fermi_level": {"−1.5 to 0 eV": 0.65, "−0.3 to 0 eV": 0.69, "0 to 0.3 eV": 0.66, "0 to 1.5 eV": 0.45}, "shares_at_the_fermi_level_percent": {"Lu 5d": 36, "Al 3p": 28, "Ni 3d": 23, "the rest": 12}, "states_at_the_fermi_level_per_eV_per_atom_of_its_element": {"Lu 5d": 0.72, "Lu 4f": 0.006, "Ni 3d": 0.46, "Al 3p": 0.56}}, "structure": {"cell": {"a": 6.859, "c": 3.752}, "sites": [["Lu", "3f", 0.4158, 0, 0], ["Ni", "1a", 0, 0, 0], ["Ni", "2d", "1/3", "2/3", 0.5], ["Al", "3g", 0.761, 0, 0.5]], "relaxed_in": "r²SCAN", "starting_structure": "a calculated one from the Materials Project"}, "ground_state": {"method": "r²SCAN", "program": "our DFT code", "energy_above_hull_meV_per_atom": 11, "magnetic_order": "none"}, "notes_on_the_results": {"notes": ["Within 1.5 eV of the Fermi level the density of states, per eV and atom and averaged over about 0.1 eV, is highest (1.26) at the lower end of that range. Within 1.5 eV of the Fermi level it is lowest (0.26) at +1.05 eV.", "The remaining notes are on the crystal's structure and ground state.", "The crystal lies 11 meV per atom above another structure of this formula, one built by analogy with a form of LuNiGa, in space group Pnma."]}, "run_times": {"this_property": ["Our DFT code, r²SCAN single point with density of states (9 atoms, 360 k-points, 2,178-point k-mesh for the density of states): 29 s on 16 vCPUs (AMD EPYC)."]}}